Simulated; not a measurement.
{"formula": "Fe3Te4", "space_group": "R-3", "property": "magnetic moments under pressure", "method": {"name": "r²SCAN, from cells of slightly less and more volume with the shape and atoms relaxed, at 0 K", "program": "dft", "known_error": "In our tests of r²SCAN on three strongly magnetic metals, the net moment's fall with pressure was within 12% of the measured one in two of them, but three times too small in YFe₂, and in 29 crystals whose d ln m/d ln V was 1 or more, another meta-GGA found no magnetic order in half, and typically differed by a factor of two in the rest."}, "notes": ["The values leave out spin–orbit coupling.", "The remaining notes are on the crystal's structure and ground state.", "r²SCAN can give a metal moments that are too large, or that the real one lacks, and can choose the wrong order."], "values": {"log_moment_slope_with_log_volume": 0.38, "hydrostatic_bulk_modulus_GPa": 34.5}, "structure": {"cell": {"a": 10.032, "c": 11.253}, "sites": [["Fe", "18f", 0.0079, 0.1465, 0.3955], ["Te", "6c", 0, 0, 0.2019], ["Te", "18f", 0.0155, 0.3687, 0.2494]], "relaxed_in": "r²SCAN", "starting_structure": "a calculated one from the Open Quantum Materials Database"}, "ground_state": {"method": "r²SCAN", "program": "dft", "energy_above_hull_meV_per_atom": 74, "magnetic_order": "ferromagnetic"}, "notes_on_the_results": {"notes": ["With 2% less and more volume (steps of 0.02 in ln V), and the shape and atoms relaxed, in the same magnetic order, the pressure changes by +0.75 and −0.63 GPa, which is a bulk modulus of 34.5 GPa. Each 1% of volume changes a by 0.25% and c by 0.49%.", "The integral of the spin density's size, which is 1.34 μB per atom, changes by −0.80% when squeezed and by +0.70% when stretched, so d ln m/d ln V is 0.38. The net moment changes by −0.020 and +0.021 μB per formula unit."]}, "run_times": {"this_property": ["r²SCAN relaxation in a fixed cell, 7 runs (14 atoms, 275 k-points, spin-polarised): from 26 s (2 steps) to 78 s (4 steps) on 16 vCPUs, summing to 6.5 min."]}}